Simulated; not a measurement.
{"formula": "NdOsSi3", "space_group": "I4mm", "property": "electric field gradients and quadrupole couplings", "method": {"name": "r²SCAN", "program": "our DFT code", "known_error": "These runs use's own PAW data, which differ from the ground state's."}, "notes": ["The gradients are for atoms at rest. Vzz is the tensor's principal value of largest size. A coupling is the size of eQVzz/h, for the isotope's tabulated quadrupole moment Q (Stone, IAEA, INDC(NDS)-0833, 2021). A site's number counts its element's sites in the structure's order.", "Spin–orbit coupling is left out, which can move the gradients at and beside Os. In our tests it moved some heavy elements' by next to nothing, and Bi's in Bi₂Se₃ by over half.", "We haven't compared a gradient at Os with measurement, so the known error doesn't cover it.", "In our tests on five metals of lanthanides with 4f in the core, each relaxed in both codes, our DFT code's and VASP's gradients at atoms other than the lanthanide and Pt differed by up to a quarter, and small ones and their asymmetries by more.", "Any hyperfine field from the 4f moments of Nd is left out.", "The remaining notes are on the crystal's structure and ground state.", "Nd is calculated as trivalent, with its 4f electrons held in the core, so their moment and levels are left out. Its PAW file is pslibrary's, regenerated with an added f projector that was set by agreement with VASP.", "The ground state's values with spin–orbit coupling are our DFT code's without it, plus the changes that VASP finds in r²SCAN, since our DFT code can't add it with our PAW files that hold 4f electrons in the core."], "caution": "Some of these results are doubtful; see the notes after them.", "structure": {"cell": {"a": 4.241, "c": 9.942}, "sites": [["Nd", "2a", 0, 0, 0], ["Os", "2a", 0, 0, 0.3434], ["Si", "2a", 0, 0, 0.5786], ["Si", "4b", 0, 0.5, 0.2376]], "relaxed_in": "r²SCAN", "starting_structure": "a calculated one from the Materials Project"}, "values": {"sites": {"Nd": {"Vzz_1e21_V_per_m2": null}, "Os": {"Vzz_1e21_V_per_m2": -6.14, "asymmetry": 0.0, "Vzz_axis": "along c (towards a neighbouring Si)", "isotope": "189Os", "quadrupole_coupling_size_MHz": 128, "highest_NQR_line_MHz": 63.8}, "Si1": {"Vzz_1e21_V_per_m2": -4.72, "asymmetry": 0.0}, "Si2": {"Vzz_1e21_V_per_m2": 7.47, "asymmetry": 0.35}}}, "ground_state": {"method": "r²SCAN", "program": "our DFT code", "energy_above_hull_meV_per_atom": 17, "magnetic_order_without_4f_moments": "none"}, "notes_on_the_results": {"notes": ["In 10²¹ V/m², Vzz comes out as +2.57 (asymmetry 0.00) at Nd. That isn't given as a value, since the 4f electrons are frozen as a round shell, which leaves out their own gradient.", "By Löwdin's projections in our DFT code, Os's d orbitals hold 7.33 electrons, and dxy + dx²−y² − (dxz + dyz)/2 − dz² is −0.03, with z along the axis of Vzz. These counts move charge from anions to cations, so they compare only between sites with like neighbours, and to about 0.03 electron. A positive imbalance makes Vzz more positive, but uneven p orbitals, which aren't counted, often outweigh it.", "At Si1 and Si2, a coarser mesh of k-points may change the gradient by up to a quarter, or by 0.04 × 10²¹ V/m² where it is small."]}, "run_times": {"this_property": ["Our DFT code, r²SCAN single point with electric field gradients (5 atoms, 4,500 k-points): 68 s on 4 vCPUs (Intel Xeon).", "Our DFT code, r²SCAN single point with electric field gradients on a coarser k-mesh as a check (5 atoms, 2,025 k-points): 30 s on 4 vCPUs (Intel Xeon).", "Our DFT code, r²SCAN single point (5 atoms, 972 k-points): 14 s on 4 vCPUs (AMD EPYC).", "Together these used 7.5 vCPU-minutes."]}}